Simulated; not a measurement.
{"formula": "CaYO(BO3)", "space_group": "Pnma", "property": "electronic permittivity and Born charges", "method": {"name": "HSE06 perturbation theory, with the ions held, on the structure from r²SCAN", "program": "dft", "known_error": "In our tests of HSE06 on 19 crystals without moments, the electronic permittivity was typically 2% from the measured one, and at worst 35% too low."}, "notes": ["The indices and the reflectance, at normal incidence, hold well below the gap and above the vibrations, and the polarisability is by Clausius and Mossotti's relation. A single permittivity is a mean over directions, and the single index and the reflectance follow from the mean electronic permittivity. The principal indices are listed lowest first, and the birefringence is their spread.", "Tensors have x along a and y in the plane of a and b, and a Born tensor is that of the atom at its site's listed position, with a row for each direction of the field. An element's sites are numbered in the structure's order.", "The structure's stability wasn't tested in HSE06.", "The remaining notes are on the crystal's structure and ground state.", "The gap in r²SCAN is typically 20 to 30% too narrow, by our tests."], "structure": {"cell": {"a": 10.445, "b": 3.58, "c": 9.599}, "sites": [["Ca", "4c", 0.0834, 0.25, 0.1698], ["Y", "4c", 0.1126, 0.25, 0.5875], ["B", "4c", 0.1997, 0.25, 0.8685], ["O", "4c", 0.0065, 0.25, 0.3856], ["O", "4c", 0.0676, 0.25, 0.8511], ["O", "4c", 0.2511, 0.25, 0.0006], ["O", "4c", 0.2761, 0.25, 0.7502]], "relaxed_in": "r²SCAN", "starting_structure": "a calculated one from the Materials Project"}, "values": {"electronic_permittivity": 3.01, "refractive_index": 1.73, "principal_refractive_indices": [1.71, 1.737, 1.755], "birefringence": 0.045, "reflectance_below_the_gap": 0.072, "electronic_polarisability_Å3_per_formula_unit": 8.59, "electronic_permittivity_tensor": [[3.02, 0, 0], [0, 2.92, 0], [0, 0, 3.08]], "born_charges_e": [{"site": "Ca", "mean": 2.42, "tensor": [[2.53, 0, -0.25], [0, 2.26, 0], [-0.33, 0, 2.47]]}, {"site": "Y", "mean": 3.55, "tensor": [[3.29, 0, 0.41], [0, 3.97, 0], [0.34, 0, 3.4]]}, {"site": "B", "mean": 2.05, "tensor": [[2.73, 0, 0.41], [0, 0.48, 0], [0.25, 0, 2.93]]}, {"site": "O1", "mean": -2.29, "tensor": [[-1.99, 0, -0.12], [0, -2.61, 0], [-0.07, 0, -2.25]]}, {"site": "O2", "mean": -1.89, "tensor": [[-2.57, 0, -0.21], [0, -1.3, 0], [-0.2, 0, -1.81]]}, {"site": "O3", "mean": -1.97, "tensor": [[-1.91, 0, -0.63], [0, -1.53, 0], [-0.5, 0, -2.46]]}, {"site": "O4", "mean": -1.87, "tensor": [[-2.07, 0, 0.16], [0, -1.26, 0], [0.15, 0, -2.28]]}]}, "ground_state": {"method": "r²SCAN", "program": "dft", "energy_above_hull_meV_per_atom": 0, "magnetic_order": "none"}, "run_times": {"this_property": ["HSE06 single point (28 atoms, 6 k-points): 11 s on 16 vCPUs (AMD EPYC).", "HSE06 DFPT permittivity and Born charges with their ground state (28 atoms, 6 k-points, further k-points of its own for the field's response): 40 s on 16 vCPUs (AMD EPYC).", "Together these used 14 vCPU-minutes."]}}